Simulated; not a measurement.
{"formula": "Ti8CrGa2", "space_group": "Immm", "property": "electric field gradients and quadrupole couplings", "method": {"name": "r²SCAN", "program": "dft", "known_error": "In our tests on 74 crystals, none a known magnet or with a U, 83 quadrupole couplings lay typically 10% from the measured ones, but small ones can be far off, and in four salts with nearly degenerate d orbitals Fe's Mössbauer splittings were mostly 1.6 to 3 times too large."}, "notes": ["The gradients are for atoms at rest. Vzz is the tensor's principal value of largest size. A coupling is the size of eQVzz/h, for the isotope's tabulated quadrupole moment Q (Stone, IAEA, INDC(NDS)-0833, 2021). A site's number counts its element's sites in the structure's order.", "The remaining notes are on the crystal's structure and ground state.", "r²SCAN puts the magnetic metals Cr, Fe and Co too low in energy beside many of their compounds, so one that has been made can seem unstable, most of all where that element is among its competing phases.", "r²SCAN can give a metal moments that are too large, or that the real one lacks, and can choose the wrong order."], "caution": "Some of these results are doubtful; see the notes after them.", "values": {"sites": {"Ti1": {"Vzz_1e21_V_per_m2": 2.03, "asymmetry": 0.51, "isotope": "49Ti", "quadrupole_coupling_size_MHz": 12.1, "highest_NQR_line_MHz": 2.53}, "Ti2": {"Vzz_1e21_V_per_m2": 2.33, "asymmetry": 0.28, "isotope": "49Ti", "quadrupole_coupling_size_MHz": 13.9, "highest_NQR_line_MHz": 2.96}, "Ti3": {"Vzz_1e21_V_per_m2": 3.76, "asymmetry": 0.28, "isotope": "49Ti", "quadrupole_coupling_size_MHz": 22.5, "highest_NQR_line_MHz": 4.78}, "Cr": {"Vzz_1e21_V_per_m2": -6.06, "asymmetry": 0.62, "isotope": "53Cr", "quadrupole_coupling_size_MHz": 22.0, "highest_NQR_line_MHz": 11.7}, "Ga": {"Vzz_1e21_V_per_m2": 2.36, "asymmetry": 0.68, "Vzz_axis": "towards a neighbouring Ti", "isotope": "69Ga", "quadrupole_coupling_size_MHz": 9.76, "highest_NQR_line_MHz": 5.25}}}, "structure": {"cell": {"a": 4.6, "b": 6.055, "c": 12.937}, "sites": [["Ti", "4g", 0, 0.264, 0], ["Ti", "4i", 0, 0, 0.1762], ["Ti", "8l", 0, 0.2294, 0.3675], ["Cr", "2b", 0, 0.5, 0.5], ["Ga", "4j", 0.5, 0, 0.3121]], "relaxed_in": "r²SCAN", "starting_structure": "a calculated one from the Alexandria database"}, "ground_state": {"method": "r²SCAN", "program": "dft", "energy_above_hull_meV_per_atom": 65, "magnetic_order": "antiferromagnetic"}, "notes_on_the_results": {"notes": ["By Löwdin's projections, Ga's p orbital along the axis of Vzz holds 0.97 electrons, and the two across it 1.02 each on average. These counts move charge from anions to cations, so they compare only between sites with like neighbours, and to about 0.03 electron. In our tests an imbalance of under 0.2 electron followed the gradient poorly.", "At Ti1, Ti2, Ti3 and Cr, a coarser mesh of k-points may change the gradient by up to a quarter, or by 0.04 × 10²¹ V/m² where it is small.", "The gradients are those of the magnetic state, whose order, uneven filling of the orbitals or slight distortion can give a site a gradient or an asymmetry that the structure's symmetry forbids. Where it makes a site's atoms differ, the largest is given. Vzz runs from +3.34 to +3.76 at Ti3. An NQR line leaves out the hyperfine field of that order, which would split it.", "The remaining notes are on the crystal's structure and ground state.", "In its magnetic order, a distortion shifts atoms by up to 0.02 Å, which is averaged out in the structure that is given."]}, "run_times": {"this_property": ["r²SCAN single point with electric field gradients, 2 runs (22 atoms, spin-polarised): 86 s (288 k-points) and 2.7 min (600 k-points) on 16 vCPUs (AMD EPYC).", "r²SCAN single point (22 atoms, 288 k-points, spin-polarised): 2.0 min on 16 vCPUs (AMD EPYC).", "Together these used 98 vCPU-minutes."]}}